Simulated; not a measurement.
{"material": "amorphous C₈₁H₁₉ at 3.125 g/cm³", "nominal_atomic_percent": {"C": 81.0, "H": 19.0}, "how_its_cells_were_made": "Learned potentials (NEPs) cooled 6 melts of about 116 atoms (starting temperature 4000 K) at 8.8 to 35 K/ps, at the stated density. Of several coolings of each, the amorphous one of lowest energy was annealed by the learned potential PET-MAD. The amorphous ones were 4 from NEP89. VASP, in r²SCAN+rVV10 without spin, then relaxed each glass's atoms at 0 K. Springs hindered gas molecules from forming while it was hot. The density is an input. So fast a quench leaves far more dangling bonds than a real film has, and the composition may really crystallise or unmix.", "cell": "Number 2 of 4. One cell's values scatter about the glass's.", "atoms_in_the_cell": {"C": 93, "H": 22}, "structure": {"method": "A learned potential's quench, last relaxed in r²SCAN+rVV10 by our DFT code.", "cubic_cell_side_angstrom": 8.459, "positions_angstrom": {"C": [[1.89, 6.31, 7.72], [5.66, 7.7, 3.12], [0.58, 3.37, 4.72], [0.54, 6.97, 7.63], [2.3, 4.87, 5.74], [1.93, 7.34, 3.0], [7.95, 2.01, 8.12], [7.57, 1.62, 6.81], [1.46, 4.88, 3.1], [8.0, 0.29, 6.46], [6.09, 1.27, 5.09], [7.36, 2.61, 1.91], [7.67, 6.45, 8.32], [8.36, 0.62, 4.87], [6.78, 3.92, 3.81], [6.26, 1.94, 6.38], [5.18, 5.75, 4.29], [2.53, 6.34, 6.25], [6.24, 4.37, 6.77], [3.87, 7.04, 6.4], [7.57, 0.04, 1.21], [1.22, 1.09, 5.09], [4.28, 3.9, 0.25], [7.23, 7.02, 1.23], [4.62, 4.61, 5.05], [8.17, 0.38, 2.59], [3.21, 4.47, 4.64], [7.35, 1.65, 4.38], [6.47, 3.28, 5.84], [8.12, 7.97, 3.91], [6.71, 6.7, 7.2], [0.29, 4.43, 7.59], [0.47, 5.53, 4.01], [2.19, 0.33, 2.93], [0.15, 0.8, 0.26], [2.05, 0.41, 6.95], [5.23, 1.55, 7.37], [5.99, 0.61, 1.14], [6.61, 4.13, 8.34], [5.84, 5.54, 1.63], [2.97, 6.71, 3.84], [0.09, 3.4, 1.98], [1.72, 2.71, 6.98], [2.85, 5.27, 3.49], [1.26, 2.37, 5.56], [5.04, 7.97, 0.89], [4.8, 4.62, 6.54], [3.96, 2.14, 6.86], [8.28, 4.83, 1.51], [0.83, 4.78, 5.25], [7.57, 3.08, 4.73], [1.91, 4.33, 0.83], [6.82, 7.93, 6.54], [5.62, 1.85, 0.35], [2.22, 0.11, 5.5], [3.51, 0.51, 4.95], [3.92, 3.68, 7.25], [5.72, 7.01, 1.75], [2.47, 4.03, 6.96], [2.01, 7.15, 5.07], [4.41, 2.57, 0.9], [7.43, 5.31, 3.66], [4.52, 7.78, 5.32], [5.47, 4.7, 0.62], [8.36, 4.99, 6.31], [7.83, 4.95, 0.1], [1.25, 5.3, 1.74], [0.65, 0.01, 7.48], [5.98, 8.25, 5.37], [6.62, 6.04, 4.66], [5.56, 3.53, 4.66], [1.29, 1.52, 1.09], [1.73, 4.85, 7.94], [0.57, 2.99, 7.95], [5.79, 0.77, 2.63], [3.42, 0.76, 3.48], [6.71, 7.48, 4.24], [2.64, 1.61, 7.31], [4.28, 2.79, 2.33], [5.03, 2.12, 4.49], [7.16, 1.45, 2.91], [1.13, 3.04, 0.88], [0.83, 6.99, 4.04], [1.64, 6.76, 1.6], [3.89, 1.88, 5.38], [7.05, 5.53, 6.14], [2.6, 6.89, 0.45], [7.29, 5.67, 2.17], [1.03, 3.45, 3.23], [4.46, 7.03, 4.03], [4.6, 1.61, 3.14], [1.1, 0.92, 2.37], [6.85, 2.68, 0.46]], "H": [[3.95, 7.48, 7.36], [2.99, 3.48, 4.31], [6.63, 3.51, 2.77], [1.8, 2.71, 3.08], [4.97, 7.64, 8.35], [3.0, 2.41, 5.09], [4.88, 3.64, 2.61], [5.7, 6.48, 7.48], [8.24, 2.23, 6.24], [3.25, 3.09, 2.49], [3.3, 4.3, 0.79], [3.49, 5.11, 2.63], [3.53, 6.36, 0.66], [0.78, 7.31, 1.3], [0.3, 6.69, 6.6], [4.09, 8.32, 1.28], [4.52, 5.61, 6.93], [5.16, 0.48, 7.29], [2.8, 7.93, 0.27], [3.56, 1.98, 0.57], [2.24, 1.2, 0.7], [5.23, 5.32, 3.28]]}}, "density": {"method": "It's an input.", "g_per_cm3": 3.13}, "pressure": {"method": "The static pressure at that density, in r²SCAN+rVV10 by our DFT code.", "known_error": "It was within 1.5 GPa of VASP's in 19 films. It depends on the quench, and isn't a prediction of a deposited film's stress.", "caution": "Some of these results are doubtful; see the notes after them.", "gpa": 33.4, "notes_on_the_results": {"caution": ["At this density the quenched network is strongly compressed, so the values below aren't those of a film that is free of stress."]}}, "thermal_conductivity": {"method": "Calculated by the harmonic theory of Allen and Feldman, in r²SCAN+rVV10 without spin, by our plane-wave PAW DFT code. That relaxed the cell's atoms again at its volume, to 0.003 eV/Å, and found its force constants by perturbation theory, at 500 eV and the k-point (¼, ¼, ¼). They were interpolated to 4×4×4 wavevectors. The long-ranged forces of the Born charges are left out in this cell, where the filled and empty levels at that k-point, which may be a defect's, lie within 0.5 eV, and the levels there are smeared by 0.05 eV. A mode's diffusivity sums its couplings to the others by the heat flux, and we gave that sum's delta function a Gaussian's standard deviation of 3.1 meV, which is four spacings of the lower half of the modes. The modes have Bose–Einstein statistics, and the structure is frozen at every temperature. Anharmonicity, the long free paths of sound waves, any electrons' heat and a film's interfaces are left out.", "known_error": "It failed its check, and can read far too low. For 17 films of silicon nitride, silicon and carbon at room temperature, it gave a median 0.7 of the measured value, and 0.4 to 1.0 for eight in ten. It told them apart no better than one constant does. Hydrogenated silicon came out at a third of the measured value, and a bulk diamond-like carbon at under a tenth. Three carbon films read 0.8 to 1.5 at room temperature, and 0.4 to 0.9 at 100 K.", "cautions": ["Some of these results are doubtful; see the notes after them."], "at_300_k_w_per_m_k": 2.14, "along_x_y_and_z_at_300_k_w_per_m_k": [1.97, 2.2, 2.23], "by_temperature_w_per_m_k": {"100 K": 0.44, "150 K": 0.87, "200 K": 1.32, "250 K": 1.75, "300 K": 2.14, "400 K": 2.74, "500 K": 3.16, "600 K": 3.45}, "notes_on_the_results": {"cautions": ["In this cell, halving or doubling the Gaussian changes the value at 300 K by 19%.", "In this cell, halving or doubling the Gaussian changes the value at 100 K by 55%."]}}, "notes_on_the_results": {"remarks": ["2 of the 6 melts ended with crystallites or stacked layers, and are left out."]}, "run_times": ["r²SCAN+rVV10 relaxation, perturbation theory and Allen–Feldman sums in our DFT code (115 atoms): 237 s on 16 vCPUs (AMD EPYC)."]}